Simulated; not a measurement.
{"formula": "InAlP2", "space_group": "I-42d", "property": "point defect", "of": {"defect": "Al on In's site"}, "method": {"name": "HSE06 supercell at one k-point, with the atoms held where r²SCAN left them after a search in PBEsol, and corrected for its size", "program": "VASP 6.6.1, with our DFT code for the band gap and the permittivities, and pydefect 0.10.1 for the correction", "known_error": "This sort of defect wasn't checked systematically, but donors' levels deeper than 0.1 eV were 0.3 eV from measured ones on average, and anion vacancies' 0.5 eV."}, "notes": ["Charges from +2 to −2 were calculated, in a supercell of 48 atoms whose images lie 10.6 Å apart. There, at one mean-value k-point, away from Γ, VASP relaxed 14 defect structures with PBEsol, and then, with r²SCAN, the best at each charge that the defect held. A relaxation stops, often at its first step in the second functional, once it is predicted to gain under 4 meV more in the first or 8 meV in the second, and that gain is counted. One that runs out of steps may have up to 50 meV left. The size correction (after Kumagai and Oba) uses a static permittivity of 10.9 to 11.1 by axis.", "VASP then ran HSE06 on one of the defect's structures and on the perfect cell, with the atoms held. Those are the states that were stable in r²SCAN or might become so, and the hybrid hasn't tested any other charge. The valence-band top is the perfect cell's highest level, moved by r²SCAN's step from its k-point to the true top, and the gap of 2.4 eV is HSE06's by our DFT code.", "An electron that might trap itself beside it wasn't sought. Only the nearest neighbours are listed, so longer bonds may be left out.", "The remaining notes are on the crystal's structure and ground state.", "The gap in r²SCAN is typically 20 to 30% too narrow, by our tests."], "structure": {"cell": {"a": 5.691, "c": 11.327}, "sites": [["In", "4a", 0, 0, 0], ["Al", "4b", 0, 0, 0.5], ["P", "8d", 0.2773, 0.25, 0.125]], "relaxed_in": "r²SCAN", "starting_structure": "a calculated one from the Alexandria database"}, "values": {"host_band_gap_eV": 2.36, "stable_charges": [0], "transition_levels": []}, "ground_state": {"method": "r²SCAN", "program": "our DFT code", "energy_above_hull_meV_per_atom": 0, "magnetic_order": "none"}, "notes_on_the_results": {"notes": ["The defect is neutral at every Fermi level, with no level found in the gap. No positive state was found to be stable in the gap. No negative state was found to be stable in the gap.", "Counting from the valence-band top, the study from r²SCAN's energies, in the same gap, has no level in the gap.", "At a charge of 0, it has 4 P at 2.41 Å, where In had 4 P at 2.55 Å."]}, "run_times": {"this_property": ["Our DFT code, r²SCAN single point (8 atoms, 75 k-points): 5 s on 4 vCPUs (AMD EPYC).", "Our DFT code, HSE06 single point with band energies (8 atoms, 75 k-points, bands at 3 k-points): 38 s on 16 vCPUs (AMD EPYC).", "Our DFT code, r²SCAN single point with band energies (8 atoms, 5×5×5 k-mesh, bands at 4 k-points): 6 s on 4 vCPUs (AMD EPYC).", "Our DFT code, r²SCAN DFPT Γ-point phonons, permittivity and Born charges with their ground state (8 atoms, 75 k-points, 7×7×7 k-mesh for the density and further k-points of its own for the field's response): 26 s on 16 vCPUs (AMD EPYC).", "pydefect, finite-size charge corrections, 13 runs: 2 s each on 4 vCPUs (AMD EPYC), summing to 26 s.", "Its runs, timed or not, include those on the perfect crystal, and the semilocal search for the defect's structures."]}}